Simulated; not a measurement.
{"formula": "CoV2F9", "space_group": "C2", "property": "lattice thermal conductivity", "of": {"temperature_K": 300}, "method": {"name": "harmonic phonons by finite displacements in r²SCAN+U", "program": "Our DFT code for the forces and phonopy 4.13 for the interpolation, with our own scripts for the force constants and sums", "known_error": "In our tests of r²SCAN, 11 of 136 crystals with a measured structure had an imaginary mode, and in 7 crystals whose lowest mode was at 20i to 73i cm⁻¹, VASP's lay within 9 cm⁻¹ of it."}, "notes": ["The electrons are smeared by 0.15 eV, which weakens any anomaly that comes from the Fermi surface.", "r²SCAN can invent an imaginary mode in a magnetic metal: in our test it gave a stable ferromagnet (hcp Co) a large one, in two programs.", "The k-points can move a metal's low modes far: in our tests a denser mesh raised one by half in one metal, and made a large imaginary one real in another.", "Wavevectors q are in the reciprocal axes of the conventional cell.", "The remaining notes are on the crystal's structure and ground state.", "r²SCAN+U can choose the wrong magnetic order, or give one to a crystal that really has none.", "With a U, an order of the d orbitals can distort a crystal far more than it really does."], "caution": "Some of these results are doubtful; see the notes after them.", "values": {"conductivity_W_per_m_K": null}, "structure": {"cell": {"a": 9.477, "b": 5.459, "c": 6.663, "beta": 90.05}, "sites": [["Co", "2a", 0, 0, 0], ["V", "4c", 0.1674, 0.4992, 0.3323], ["F", "2b", 0, 0.4885, 0.5], ["F", "4c", 0.0861, 0.7514, 0.1812], ["F", "4c", 0.0875, 0.2686, 0.1719], ["F", "4c", 0.1715, 0.0106, 0.8223], ["F", "4c", 0.2456, 0.7337, 0.5082]], "relaxed_in": "r²SCAN+U (U = 2.3 eV on Co and 1 eV on V)", "starting_structure": "a calculated one, made by putting other elements into a structure from the Materials Project or the Crystallography Open Database and relaxing it with the learned potential PET-OMat"}, "ground_state": {"method": "r²SCAN+U", "program": "our DFT code", "energy_above_hull_meV_per_atom": 31, "magnetic_order": "ferromagnetic"}, "notes_on_the_results": {"notes": ["No conductivity was calculated, since the Boltzmann equation needs every phonon to be real.", "There are imaginary modes at 3 of the 6 wavevectors that were calculated. The lowest calculated mode is 53i cm⁻¹ at q = (0, 0, 1/2). It has 100% of its kinetic energy on F. F moves furthest. So the crystal, as calculated, would distort at 0 K, unless zero-point motion prevents it. Heat can make such a structure stable, which harmonic phonons can't show.", "Its d or f orbitals are ordered, and how its modes split depends on which of their states the search found.", "The remaining notes are on the crystal's structure and ground state.", "The crystal's relaxation began in space group P-3m1 with 12 atoms in the primitive cell, and didn't keep that symmetry.", "The ground state's Fermi level lies about 0.3 eV below a gap of about 0.7 eV, with 1 hole between them for every 12 atoms.", "The crystal comes out as a metal with its U, which suits insulators: a U favours moments, and an order of charges or orbitals that would open a gap can be missed."]}, "run_times": {"this_property": ["Our DFT code, r²SCAN+U single point, 244 runs (spin-polarised): from 36 s (12 atoms, 384 k-points) to 5.8 min (24 atoms, 384 k-points) on 16 vCPUs (AMD EPYC), summing to 12 h.", "phonopy, phonon spectrum and thermal properties from given force constants (12 atoms): 2 s on 4 vCPUs (Intel Xeon).", "phonopy, phonon density of states from given force constants (12 atoms): 2 s on 4 vCPUs (Intel Xeon).", "Together these used 185 vCPU-hours."]}}